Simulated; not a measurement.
{"step": "SiH3OCH3* → CH3O* + SiH3*", "face": "HfSi(210)", "about": "Part of a network of reactions for the thermal atomic layer deposition of HfSi on itself. The slab was cut from the crystal at rev-vdW-DF2's lattice (a = 6.878, b = 3.778, c = 5.234 Å), and is 6.0 Å thick, with its lowest 42% of atoms held and Si outermost. In rev-vdW-DF2 it had the lowest surface energy of 39 endings of 9 low-index faces that aren't polar, each in its smallest cell, at chemical potentials midway between those of the film's equilibria with its two neighbouring solids. In rev-vdW-DF2's tests of this slab with Cl, CO and an adatom, a finer k-mesh than the energies' moved an energy of adsorption by up to 0.004 eV (0.2%), a wider cell (where the site was the same) by 0.009 eV (0.5%), and more held layers by 0.07 eV (4.1%), where the percentages are of those energies' mean size.", "method": "Plane-wave PAW DFT in our DFT code. rev-vdW-DF2 made the structures and vibrations, from starts that learned potentials proposed, and r²SCAN+rVV10, optB88-vdW and RPBE are single points on those structures. optB88-vdW is close kin to rev-vdW-DF2, so their agreement shows little, and RPBE has no dispersion, so it binds large fragments too weakly. A star marks what is adsorbed. Each fragment is alone in its cell on a clean face, where a film that grows is crowded and rough. Energies are electronic, with no zero-point energy unless they say so. The slab is Hf24Si24, with its lowest 20 atoms held, in a cell of 1.07 nm² by 22.5 Å, with a dipole correction. Its k-mesh is 2×2 shifted for structures and 3×3 for energies, which are extrapolated from a Gaussian smearing of 0.2 eV. Each energy had a search for lower electronic states. rev-vdW-DF2's also tested for a magnet, and the other methods have spin only where it found one. Wavenumbers are with the slab held still, so by the reduced mass the stretch of a bond to one of its atoms is too low, by up to about half where that atom is much the lighter. Reactants and products are each at their lowest found, and apart, from runs that aren't among those timed here. For a metal complex that any cycle doses, a whole silane, H2, O2, O3 and N2O, that is only among the forms in which it lands from the gas. Free molecules and solids were relaxed in rev-vdW-DF2 too, in cells and meshes of their own, and each method has one cutoff for them and the slab. Atoms count as bonded within 1.22 times the sum of their covalent radii plus 0.1 Å, and hollows of different stacking aren't told apart.", "search": "The learned potential PET-MAD began 18 scans and 40 guesses with the bonds half made, and refined the lowest, which it also tried at 24 other places. Another learned potential climbed from 32 copies of the lowest tops. DFT tried 4 of the lowest paths, and a lower one may exist. Moves between sites and conformers are taken to be faster than the step. One calculator jumped between all these structures, which is the likely cause of any warning on its trajectory's energy.", "known_errors": ["Against 15 barriers of small molecules on Ru, Rh, Ir and NiAl, derived from measurements (three are those of functionals that match molecular beams, one of them RPBE), the mean absolute error was 0.41 eV (46% of the mean size) in rev-vdW-DF2, 0.50 (55%) in r²SCAN+rVV10, 0.35 (39%) in optB88-vdW and 0.16 (18%) in RPBE. On average rev-vdW-DF2 put the 7 from the gas 0.56 eV (77%) too low, the 5 splittings on the surface 0.29 eV (31%) too low and the 3 recombinations 0.28 eV (22%) too high. In rev-vdW-DF2, 29 differences between them of over 0.2 eV (0.87 on average) were 58% off, and 86% had the right sign. So rev-vdW-DF2 missed our pass mark (0.2 eV and 25%, with differences under 50% off and 85% right in sign). RPBE met it. Trends between faces are barely tested. No measured case had a halogen, a precursor or a large ligand, or was on Mo or a silicide.", "A random 162 steps were searched again on PET-MAD alone, about three times as hard and from another seed. In rev-vdW-DF2 its top was over 0.1 eV lower (about 14% of a typical barrier) in 24, and that much higher in 11. Only 10 of the lower ones were converged saddles that lead to the products, and those were at most 0.5 eV lower.", "As a test of the program alone, VASP made r²SCAN+rVV10 single points on the same structures for 1099 steps of smaller fragments without spin. Its barriers differed from our DFT code's by a mean 0.004 eV (0.6% of their mean size), and by at most 0.03."], "outcome": "The top is a saddle that was converged on DFT's forces, with a negative curvature along its mode. DFT relaxations from its two sides gave the structures before and after it. Those could stop at 0.05 eV/Å, so either may be a shelf and no true minimum.", "top_above_the_reactants_eV": {"rev-vdW-DF2": 0.24, "r²SCAN+rVV10": 0.27, "optB88-vdW": 0.24, "RPBE": 0.28, "range": "0.04 eV, 16% of their mean size (0.03 eV without RPBE)"}, "top_above_the_free_molecule_eV": {"rev-vdW-DF2": -1.43, "r²SCAN+rVV10": -1.52, "optB88-vdW": -1.4, "RPBE": -0.46, "range": "1.06 eV, 88% of their mean size (0.12 eV without RPBE)", "signs": "agree"}, "reaction_energy_eV": {"rev-vdW-DF2": -0.18, "r²SCAN+rVV10": -0.14, "optB88-vdW": -0.16, "RPBE": -0.32, "range": "0.18 eV, 90% of their mean size (0.04 eV without RPBE)", "signs": "agree"}, "rates": {"about": "By transition-state theory, at kT/h over the highest in free energy of the top and the two sides, with no tunnelling, diffusion or count of equivalent paths. Where two fragments meet, a constant is per site, and is to be multiplied by both coverages. The adsorbate's atoms vibrate harmonically on a rigid slab, with imaginary modes and those under 50 cm⁻¹ raised to that, which understates the entropy of what is loosely bound.", "°C": [200, 300, 400], "forward": {"rev-vdW-DF2_zero_point_change_to_the_top_eV": -0.05, "rev-vdW-DF2_prefactor_over_the_top_at_300_°C_per_s": "2.4e+12", "log10_rate_constant_per_s": {"rev-vdW-DF2": [10.3, 10.7, 11.0], "r²SCAN+rVV10": [10.0, 10.5, 10.8], "optB88-vdW": [10.3, 10.7, 11.0], "RPBE": [9.9, 10.3, 10.7], "range": [0.4, 0.4, 0.3], "range_without_RPBE": [0.3, 0.2, 0.2]}}, "backward": {"rev-vdW-DF2_zero_point_change_to_the_top_eV": 0.01, "rev-vdW-DF2_prefactor_over_the_top_at_300_°C_per_s": "6.9e+11", "log10_rate_constant_per_s": {"rev-vdW-DF2": [7.3, 8.1, 8.6], "r²SCAN+rVV10": [7.5, 8.2, 8.7], "optB88-vdW": [7.5, 8.2, 8.7], "RPBE": [5.3, 6.4, 7.2], "range": [2.2, 1.8, 1.5], "range_without_RPBE": [0.2, 0.1, 0.1]}}, "from_the_gas": {"about": "Of an ideal gas that is trapped at every collision, and then either leaves or takes this step, on 15 sites a nm².", "collisions_per_site_and_s_at_10_Pa": [10000.0, 9300.0, 8600.0], "log10_chance_per_collision": {"rev-vdW-DF2": [0.0, 0.0, 0.0], "r²SCAN+rVV10": [0.0, 0.0, 0.0], "optB88-vdW": [0.0, 0.0, 0.0], "RPBE": [-0.6, -1.2, -1.7], "range": [0.6, 1.2, 1.7], "range_without_RPBE": [0.0, 0.0, 0.0]}}}, "in_rev-vdW-DF2": {"apart": {"SiH3OCH3*": "O to 1 Hf; Si to 2 Hf; H to 1 Hf", "CH3O*": "O to 1 Hf", "SiH3*": "Si to 2 Hf and 1 Si; H to 1 Hf (×2)"}, "along_the_path": {"before": {"eV_against_the_top_on_the_structures_mesh": -0.03, "parting_O5–Si6_Å": 1.91, "bonded": "O to 1 Hf; Si to 3 Hf and 1 Si; H to 1 Hf (×2)"}, "top": {"eV_against_the_top_on_the_structures_mesh": 0.0, "parting_O5–Si6_Å": 2.2, "bonded": "O to 1 Hf; Si to 2 Hf and 1 Si; H to 1 Hf (×2)"}, "after": {"eV_against_the_top_on_the_structures_mesh": -0.42, "parting_O5–Si6_Å": 3.49, "bonded": "O to 1 Hf; Si to 2 Hf and 1 Si; H to 1 Hf (×2)"}}, "at_the_top": {"bonds_to_the_slab_Å": {"O5–Hf(s)": [2.08], "Si6–Si(s)": [2.27], "Si6–Hf(s)": [2.85, 3.1], "H7–Hf(s)": [2.14], "H9–Hf(s)": [2.08]}, "own_bonds_Å": {"C1–H2": 1.1, "C1–H3": 1.1, "C1–H4": 1.1, "C1–O5": 1.43, "O5–Si6": 2.2, "Si6–H7": 1.57, "Si6–H8": 1.49, "Si6–H9": 1.66}, "bader_charge_e": -0.92, "bader_charges_e": {"C1": 0.48, "H2": 0.01, "H3": 0.01, "H4": 0.01, "O5": -1.22, "Si6": 1.71, "H7": -0.66, "H8": -0.6, "H9": -0.66}, "work_function_eV": {"clean": 4.4, "with_it": 4.11}, "d_band_centre_of_the_bonded_atoms_when_clean_eV": 1.4, "largest_move_of_a_slab_atom_Å": 0.3, "wavenumbers_cm-1": "168i 63 114 123 165 178 211 329 386 492 593 733 774 1009 1088 1130 1143 1178 1382 1414 1435 1436 1694 2151 2892 2957 2979", "structure_Å": "C1 0.00 0.00 2.79; H2 -0.12 -0.54 3.75; H3 0.96 0.54 2.79; H4 -0.82 0.73 2.68; O5 -0.04 -0.94 1.71; Si6 -1.78 -2.27 1.59; H7 -2.62 -0.98 1.28; H8 -1.57 -2.43 3.06; H9 -3.01 -3.39 1.56; Hf(s) 0.76 -0.78 -0.20; Hf(s) -2.54 -1.01 -0.86; Hf(s) -3.17 -4.26 -0.33; Si(s) -0.75 -3.14 -0.23"}}, "run_times": ["a search for a fragment's poses with the learned potential PET-MAD (57 atoms): 627 s on 16 vCPUs (AMD EPYC).", "a search for a step's saddles with the learned potential PET-MAD (57 atoms): 899 s on 16 vCPUs (Intel Xeon).", "rev-vdW-DF2 search for a saddle and its ends in our DFT code, with the learned potential PET-MAD choosing the steps, 2 runs (57 atoms): 205 to 351 s each on 16 vCPUs (AMD EPYC).", "rev-vdW-DF2 relaxation of a slab in our DFT code (48 atoms): 69 s on 16 vCPUs (Intel Xeon).", "rev-vdW-DF2 single point on a slab in our DFT code, with a search for lower electronic states, 3 runs (48 to 57 atoms): 25 to 281 s each on 16 vCPUs (Intel Xeon).", "r²SCAN+rVV10 single point on a slab in our DFT code, with a search for lower electronic states, 2 runs (48 to 57 atoms): 90 to 157 s each on 16 vCPUs (AMD EPYC).", "optB88-vdW single point on a slab in our DFT code, with a search for lower electronic states, 2 runs (48 to 57 atoms): 50 to 90 s each on 16 vCPUs (AMD EPYC, Intel Xeon).", "RPBE single point on a slab in our DFT code, with a search for lower electronic states, 2 runs (48 to 57 atoms): 24 to 28 s each on 16 vCPUs (AMD EPYC).", "searches for saddles and their ends with a learned potential, and not DFT (57 atoms): 27 s on one shared H100.", "rev-vdW-DF2 force constants of an adsorbate by finite differences in our DFT code, 2 runs (57 atoms): 289 to 690 s each on 16 vCPUs (AMD EPYC, Intel Xeon)."]}